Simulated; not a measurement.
{"formula": "CaF2", "space_group": "Fm-3m", "property": "a dopant's or impurity's charge states, levels and formation energy", "of": {"defect": "interstitial Na"}, "series": ["Guests between the atoms in CaF2 (Fm-3m)", "Na between the atoms in different crystals"], "results": {"r²SCAN": {"method": {"name": "r²SCAN supercell at one k-point, searched from several starting structures in PBEsol, corrected for its size, and set against HSE06's band edges, with the energies of the states that are stable or nearly so from a larger supercell of 117 atoms", "program": "VASP 6.6.1 for the supercells and the alignment of the band edges, and our DFT code for the host's permittivities, gap in HSE06 and competing phases, with our own scripts for the search, the relaxations and the size correction", "known_error": "As it's run here, against 10 measured levels of interstitials (all in Si or Ge), this method was 0.08 eV off on average, or 7% of the gap (18% at worst), where guessing mid-gap is 27% off. Any that it didn't find in the gap (2) count as at its edge. That passed our mark. The tests of the method as it's run here weren't blind: the calculation, and our rules for which values count, were refined after results on those cases had been seen, though nothing was fitted to them. Formation energies were checked only for 8 interstitial 3d metals in Si, and were 0.43 eV (16%) from measured ones on average, and mostly too low.", "formation_energies": "They are VASP's, all raised by 0.01 eV, which is our DFT code's difference from it on single points at a charge of +1, each with its own elements. That is because VASP's PAW files here are lighter."}, "values": {"host_band_gap_in_HSE06_eV": 9.44, "stable_charges": [1, 0], "further_charges_may_be_stable": true, "transition_levels": [{"charges": "+1/0", "above_valence_band_eV": null, "below_conduction_band_eV": null}], "formation_energy_with_fermi_level_at_valence_band_top_eV": {"+1": -5.71, "0": null, "-1": 12.26}, "formation_energy_with_fermi_level_in_mid_gap_eV": -0.99, "growth_for_these_energies": {"favours_the_defect": "most", "chemical_potentials_from_elements_at_0_K_eV": {"Na": 0.0}, "in_equilibrium_with": ["elemental Na"]}, "unpaired_electrons": {"+1": 0, "0": 1}}, "bader_charges": {"method": "Bader's partition of r²SCAN's density in our DFT code, on VASP's structures and spins, in units of e. They are usually much smaller than formal charges.", "by_the_cell's_charge": {"+1": {"guest": 0.88, "nearest_neighbours": [{"element": "F", "count": 8, "mean_charge": -0.85, "in_the_perfect_crystal": -0.85}]}}}, "second_code": {"method": "Our DFT code repeated the stable states in r²SCAN as single points on VASP's structures and spins, with its own PAW files and its own energies of the elements. It then searched each for a lower electronic state, with the spin free and the atoms held. The structures, the band edges, any change in a larger supercell and any hydrogen-like estimate are taken from the first calculation, so those aren't checked. For a localised carrier only the closed shell at its structure was repeated, since its energy is taken from that.", "formation_energy_from_the_elements_in_mid_gap": {"VASP_eV": -1.0, "dft_eV": -0.99, "difference_as_percent": 1.0}, "search_by_charge": {"+1": "It found no state more than 0.05 eV lower."}}}, "HSE06": {"method": {"name": "HSE06 supercell at one k-point, with the atoms relaxed from where r²SCAN left them after a search in PBEsol, and corrected for its size, with r²SCAN's changes of energy in a larger supercell of 117 atoms", "program": "Our DFT code, after the semilocal runs in VASP 6.6.1, with our own scripts for the search, the relaxations and the size correction", "known_error": "As it's run here, against 9 measured levels of interstitials (all in Si or Ge), this method was 0.13 eV off on average, or 12% of the gap (28% at worst), where guessing mid-gap is 26% off. Any that it didn't find in the gap (2) count as at its edge. That missed our pass mark, since it lacked over a fifth of the levels. It gave no value for 1 more. The tests of the method as it's run here weren't blind: the calculation, and our rules for which values count, were refined after results on those cases had been seen, though nothing was fitted to them."}, "values": {"host_band_gap_eV": 9.44, "stable_charges": [1, 0], "further_charges_may_be_stable": true, "transition_levels": [{"charges": "+1/0", "above_valence_band_eV": 9.01, "below_conduction_band_eV": 0.43}], "capture_of_a_carrier": {"charge_before": 0, "captures": "hole", "zero_phonon_line_eV": 9.01, "relaxation_energy_eV": 1.59, "mean_phonon_energy_meV": 46, "huang_rhys_factor": 34.4, "classical_barrier_to_nonradiative_capture_eV": 8.64, "emission_peak_if_radiative_eV": 7.42, "emission_width_at_300_K_eV": 0.76}}}, "DD-RSH-CAM": {"method": {"name": "DD-RSH-CAM supercell at one k-point, with the atoms relaxed from where r²SCAN left them after a search in PBEsol, and corrected for its size, with r²SCAN's changes of energy in a larger supercell of 117 atoms", "program": "Our DFT code, after the semilocal runs in VASP 6.6.1, with our own scripts for the search, the relaxations and the size correction", "known_error": "As it's run here, against 9 measured levels of interstitials (all in Si or Ge), this method was 0.23 eV off on average, or 20% of the gap (54% at worst), and mostly too high, where guessing mid-gap is 26% off. Any that it didn't find in the gap (2) count as at its edge. That missed our pass mark, since it lacked over a fifth of the levels. It gave no value for 1 more. The tests of the method as it's run here weren't blind: the calculation, and our rules for which values count, were refined after results on those cases had been seen, though nothing was fitted to them."}, "values": {"host_band_gap_eV": 13.34, "stable_charges": [1, 0], "further_charges_may_be_stable": true, "transition_levels": [{"charges": "+1/0", "above_valence_band_eV": 11.99, "below_conduction_band_eV": 1.35}], "capture_of_a_carrier": {"charge_before": 0, "captures": "hole", "zero_phonon_line_eV": 11.99, "relaxation_energy_eV": 1.72, "mean_phonon_energy_meV": 48, "huang_rhys_factor": 36.1, "classical_barrier_to_nonradiative_capture_eV": 15.38, "emission_peak_if_radiative_eV": 10.28, "emission_width_at_300_K_eV": 0.79}}}}, "agreement": "The functionals r²SCAN, HSE06 and DD-RSH-CAM agree that this defect can turn positive (a donor level), and that it is stable at a charge of +1 and 0. A level counts here however deep it is, and needn't dope the crystal. Further charges may be stable in each. The one level that can be compared is (+1/0): HSE06 and DD-RSH-CAM put it 95% and 90% of the way up their gaps, and differ by 5% of the gap. Levels that aren't settled in r²SCAN are left out of this comparison, and may differ more. These results aren't independent: the hybrids start from r²SCAN's structures and spins, or from each other's, and try no other charge, and r²SCAN takes HSE06's band edges.", "formation_energy_from_the_elements_in_mid_gap": {"about": "The guest comes from its element at 0 K, and any atom that it replaces returns to its own, so no compound limits their chemical potentials. The Fermi level is in the middle of HSE06's gap, and each method has its own lowest charge there. The elements have r²SCAN's structures and magnetic orders in each method, but for weak moments and moves worth under 0.05 eV, and any change that r²SCAN found in a larger supercell is added in each. Unless it's noted otherwise, the r²SCAN and rev-vdW-DF2 values are VASP's, shifted by our DFT code's difference from it on single points in r²SCAN. The HSE06 value comes from the same code and supercells as its levels, with no dispersion forces. The rev-vdW-DF2 value comes from single points in VASP on r²SCAN's structures and spins, at each charge within 0.5 eV of the lowest in r²SCAN. HSE06's and rev-vdW-DF2's formation energies haven't been checked against measurements.", "r²SCAN": {"program": "VASP, shifted towards our DFT code", "charge": 1, "energy_eV": -0.99}, "HSE06": {"program": "our DFT code", "charge": 1, "energy_eV": -0.79, "by_charge_with_fermi_level_at_valence_band_top_eV": {"+1": -5.51, "0": 3.5}}, "rev-vdW-DF2": {"program": "VASP, shifted towards our DFT code", "charge": 1, "energy_eV": -0.73}, "agreement": {"on_the_sign": "they agree", "spread_eV": 0.26, "spread_as_percent_of_the_mean_size": 31}}, "explaining_quantities": {"about": "These are for the first supercell, and the charges that came out stable, except those whose energy is only an estimate. Each functional relaxes from the last one's structure, and stops once it's predicted to gain under 8 meV more (16 in r²SCAN, after its first step), so distances may be a few hundredths of an Å off its own minimum, or still the last one's. One k-point can split bonds that should be equal, by as much as 6% for a soft centre in a narrow gap, and so a splitting of that size doesn't show a real distortion. A guest's move off its site may be false too. Orbitals are Kohn–Sham ones at the supercell's one k-point, which misses the band edges, and count from that functional's own valence-band top with no correction for the cell's charge, so they aren't transition levels. The nearest atoms needn't all be bonded.", "host_band_edges_on_r²SCAN's_structure_with_the_mean_potentials_aligned": {"r²SCAN": {"valence_band_top_eV": 0.0, "conduction_band_bottom_eV": 8.04}, "HSE06": {"valence_band_top_eV": -1.04, "conduction_band_bottom_eV": 8.41}}, "host_static_permittivity_in_r²SCAN_principal_values": [7.2, 7.2, 7.2], "r²SCAN": {"moments_and_shares": "within VASP's atomic spheres", "by_charge": {"+1": {"nearest_atoms_Å": {"F": [2.29, 2.29, 2.3, 2.3, 2.3, 2.3, 2.3, 2.3], "Ca": [2.85, 2.85, 2.85, 2.85]}, "largest_move_of_a_host_atom_Å": 0.13, "the_cell's_moment_μB": 0, "highest_filled_orbital": {"eV": -0.19, "percent_on_the_guest": 0}, "lowest_empty_orbital": {"eV": 8.49, "percent_on_the_guest": 2}}, "0": {"is_settled": false, "nearest_atoms_Å": {"F": [2.26, 2.26, 2.27, 2.27, 2.33, 2.33, 2.33, 2.33]}, "largest_move_of_a_host_atom_Å": 0.32, "percent_of_the_trapped_carrier_on_the_guest": 0}}}, "HSE06": {"moments_and_shares": "Hirshfeld's and Voronoi's, in our DFT code", "by_charge": {"+1": {"nearest_atoms_Å": {"F": [2.3, 2.3, 2.3, 2.3, 2.3, 2.3, 2.3, 2.3], "Ca": [2.87, 2.87, 2.87, 2.87]}, "largest_move_of_a_host_atom_Å": 0.15, "the_cell's_moment_μB": 0, "highest_filled_orbital": {"eV": -0.15, "percent_on_the_guest": 0}, "lowest_empty_orbital": {"eV": 9.95, "percent_on_the_guest": 1}}, "0": {"nearest_atoms_Å": {"F": [2.29, 2.29, 2.29, 2.29, 2.29, 2.29, 2.29, 2.29], "Ca": [2.85, 2.86, 2.85, 2.86]}, "largest_move_of_a_host_atom_Å": 0.26, "the_cell's_moment_μB": 1, "moment_on_the_guest_μB": 0.0, "highest_filled_orbital": {"eV": 8.14, "percent_on_the_guest": 0}, "lowest_empty_orbital": {"eV": 9.89, "percent_on_the_guest": 1}}, "-1": {"is_settled": false, "nearest_atoms_Å": {"F": [2.22, 2.25, 2.27, 2.27, 2.29, 2.3, 2.32, 2.38]}, "largest_move_of_a_host_atom_Å": 2.23, "the_cell's_moment_μB": 0, "highest_filled_orbital": {"eV": 7.71, "percent_on_the_guest": 0}, "lowest_empty_orbital": {"eV": 9.93, "percent_on_the_guest": 0}}}}, "DD-RSH-CAM": {"moments_and_shares": "Hirshfeld's and Voronoi's, in our DFT code", "by_charge": {"+1": {"nearest_atoms_Å": {"F": [2.28, 2.28, 2.28, 2.28, 2.28, 2.28, 2.28, 2.28]}, "largest_move_of_a_host_atom_Å": 0.15, "the_cell's_moment_μB": 0, "highest_filled_orbital": {"eV": -0.15, "percent_on_the_guest": 0}, "lowest_empty_orbital": {"eV": 13.87, "percent_on_the_guest": 1}}, "0": {"nearest_atoms_Å": {"F": [2.28, 2.28, 2.28, 2.28, 2.28, 2.28, 2.28, 2.28]}, "largest_move_of_a_host_atom_Å": 0.26, "the_cell's_moment_μB": 1, "moment_on_the_guest_μB": 0.0, "highest_filled_orbital": {"eV": 10.01, "percent_on_the_guest": 0}, "lowest_empty_orbital": {"eV": 13.85, "percent_on_the_guest": 1}}, "-1": {"is_settled": false, "nearest_atoms_Å": {"F": [2.2, 2.24, 2.25, 2.26, 2.28, 2.29, 2.31, 2.37]}, "largest_move_of_a_host_atom_Å": 2.27, "the_cell's_moment_μB": 0, "highest_filled_orbital": {"eV": 9.53, "percent_on_the_guest": 0}, "lowest_empty_orbital": {"eV": 13.9, "percent_on_the_guest": 1}}}}}, "structure": {"host": {"relaxed_in": "r²SCAN", "relaxed_by": "our DFT code", "cell": {"a": 5.438}, "sites": [["Ca", "4a", 0, 0, 0], ["F", "8c", 0.25, 0.25, 0.25]], "starting_structure": "a measured one from the Crystallography Open Database"}, "defect_in_r²SCAN": {"supercell_vectors_Å": [[-2.719, 5.438, 8.157], [8.157, 5.438, 2.719], [-8.157, 5.438, -2.719]], "the_16_nearest_atoms_from_the_guest_by_charge_Å": {"+1": [["F", 1.33, 1.33, -1.32], ["F", 1.33, -1.33, -1.32], ["F", 1.32, -1.33, 1.33], ["F", -1.33, 1.33, 1.32], ["F", 1.32, 1.33, 1.33], ["F", -1.33, -1.32, -1.33], ["F", -1.32, 1.32, -1.33], ["F", -1.33, -1.33, 1.32], ["Ca", 2.85, 0.0, 0.01], ["Ca", 0.0, 2.85, 0.0], ["Ca", 0.0, -2.85, 0.0], ["Ca", -0.01, 0.0, 2.85], ["Ca", -2.85, 0.0, -0.01], ["Ca", 0.01, 0.0, -2.85], ["F", 1.35, -1.37, 4.09], ["F", 4.09, -1.37, -1.36]], "0, not settled": [["F", -1.33, -1.34, -1.25], ["F", -1.33, 1.33, -1.25], ["F", 1.35, 1.33, -1.24], ["F", 1.35, -1.33, -1.24], ["F", -1.32, 1.32, 1.39], ["F", -1.32, -1.32, 1.39], ["F", 1.32, -1.32, 1.4], ["F", 1.32, 1.32, 1.4], ["Ca", 0.01, 2.84, 0.04], ["Ca", 0.01, -2.84, 0.04], ["Ca", -2.85, 0.0, 0.09], ["Ca", 2.85, 0.0, 0.08], ["Ca", -0.02, 0.0, 2.92], ["Ca", 0.0, 0.0, -2.96], ["F", -1.44, 1.46, -3.94], ["F", -1.45, -1.46, -3.94]]}}}, "notes": {"on all the methods": ["Charges from +1 to −1 were calculated, in a supercell of 60 atoms whose images lie 10.2 Å apart. There, at one mean-value k-point, away from Γ, VASP relaxed 35 defect structures with PBEsol, and then, with r²SCAN, the best at each charge that the defect held. A relaxation stops, often at its first step in the second functional, once it is predicted to gain under 4 meV more in the first or 8 meV in the second (16 after its first step), and that gain is counted. One that runs out of steps may have up to 50 meV left. The size correction (after Kumagai and Oba) uses a static permittivity of 7.2. Of the structures in PBEsol, 28 began from random places, at charges of +1, 0 and −1. Where PBEsol left other forms near the best there, the lowest few were relaxed in r²SCAN too. That stage, with its finds carried to nearby charges, lowered the first supercell's own state by 0.44 eV at −1.", "Only its likeliest places and some random ones were calculated, so a lower one may have been missed.", "A guest that takes a host atom's site, and leaves that atom between the others, can count as this defect too, but the search often misses such forms. The values aren't compared with those of the two as separate defects, which may cost less.", "Only the nearest neighbours are listed, so longer bonds may be left out.", "Every value leaves out spin–orbit coupling, which in r²SCAN hardly changes the host's gap.", "The host was relaxed with its symmetry kept. On a coarser k-mesh that both codes took, VASP's gap with the supercell's PAW files differs from our DFT code's in HSE06 by −0.006 eV (−0.1%), and in DD-RSH-CAM by −0.030 eV (−0.2%).", "DD-RSH-CAM's share of exact exchange comes from the electronic permittivity in r²SCAN, and wasn't made self-consistent. Fitted to the screening in the random-phase approximation on r²SCAN's bands, its inverse range is 1.51 Å⁻¹.", "The search can still miss a lower structure. In 91 settled defects of a random sample, twelve further random starting structures at each charge that they held lowered the least energy at some Fermi level by over 0.1 eV in 11, in r²SCAN's first supercell. The median of those falls was 0.4 eV (17% of the gap), and the largest 1.9 eV. Counting unstable charges too, 27 of 424 states fell by over 0.1 eV. This record's values include no such further random structures.", "At a charge of −1, the stage with random starts replaced the search's earlier state, for a gain of under 0.5 eV. That earlier state didn't go on to any larger supercell or hybrid, where it could be the lower. ", "To scale any error here, 0.1 eV is 1.1% of this crystal's gap in HSE06. The tests and other runs of ours that the methods' notes cite mostly used earlier builds of the programs."], "on r²SCAN": ["Aligned by the mean electrostatic potential, HSE06's valence-band top lies 1.04 eV below r²SCAN's, and its conduction-band bottom 0.37 eV above r²SCAN's, whose gap is 8.04 eV with the supercell's settings. Unless it is said below, a deep level stays put while those edges move, so its depth changes by that edge's shift.", "With r²SCAN, VASP also relaxed the states that are stable or nearly so in a larger supercell, of 117 atoms whose images lie 12.8 Å apart, and corrected them likewise. That changed their energies by −0.08 eV at +1, −0.08 eV at 0 with the electron trapped and +0.16 eV at −1. The results include those changes, while the structures and the relaxation that follows a capture are the first cell's. Any other charge takes the change of the nearest one that was repeated without a trapped carrier. Counting from the valence-band top, the first cell alone gave (+1/0) at 8.47 eV; (0/−1) unsettled at 9.26 eV. Not all of that is settled.", "It isn't known whether the defect can turn negative.", "At a charge of +1, it has 8 F at 2.30 Å. At a charge of 0 the defect has the localised electron. 26% of its orbital is on one Ca, with 43% in all on five more Ca, up to 5.0 Å away. The first Ca's 8 bonds to F, of 2.29 to 2.42 Å, change by between −0.02 and +0.14 Å. The Ca moves 0.22 Å relative to those neighbours.", "At a charge of −1 it or the atoms near it can rearrange, but the best such structure that was found misses being stable by 0.05 eV where it comes nearest: it has 8 F at 2.23 to 2.38 Å, and one F atom has moved 2.2 Å off its site.", "The following capture's numbers are only for information, and aren't settled, since the energy of one of its two charges isn't. At a charge of 0 the defect can capture a hole from the valence-band top, which frees 8.47 eV. The atoms then move, by 2.6 amu^½ Å in mass-weighted distance, and give 1.57 eV to phonons, so the emission peaks at 6.91 eV. Of that relaxation, 0.43 eV is the correction for the cell's size, mostly for the ions' polarisation beyond it. The motion and its forces are only those within the cell. By the forces that set off that motion, the phonons' mean energy is 46 meV, and so the Huang–Rhys factor is 34. That makes the band 0.63 eV wide at half its height in the cold, and 0.75 eV at 300 K. The two states' parabolas cross 7.6 eV up, which is the classical barrier to capture without light. Any error in HSE06's gap passes into these energies.", "At a charge of 0 the electron is loosely trapped. In our tests such ones came out up to 1.1 eV deeper than in HSE06, so that charge's energy and levels aren't settled.", "These numbers aren't settled, and are only for information. With the Fermi level at the valence-band top, the formation energy came out at 2.76 eV at a charge of 0. A localised carrier's energy is from an orbital of the distorted cell without it, and moves with its band edge from r²SCAN to HSE06. Counted from the valence-band top, the runs put the level (+1/0) at 8.47 eV.", "With the Fermi level less than 5.71 eV above the valence-band top its energy is below zero, so it would form until it had pushed the Fermi level back.", "HSE06 often makes so wide a gap too narrow, by a few tenths of an eV or, in the widest, by over 2 eV, so levels may lie further from one edge or both than is given, and one just inside the true gap may be missed. The edges' error also passes into the formation energies of charged states, and of those with a shallow or localised carrier.", "The chemical potentials rest on energies at 0 K in r²SCAN, by our DFT code, of the elements, the host and any competing phases, each relaxed within its symmetry and searched for lower magnetic states in small cells. Those phases were picked from lists of known and predicted crystals by earlier calculations and learned potentials' estimates, so one may have been missed. Unmeasured cells that seem to be only the host with a little of the guest weren't counted."], "on HSE06": ["Our DFT code then relaxed the perfect cell and four of the defect's structures in HSE06, on the same lattice. The perfect cell's atoms hardly moved. The valence-band top is the perfect cell's highest level, moved by HSE06's step from its k-point to the true top, and the gap of 9.4 eV is HSE06's by our DFT code.", "A charge more negative than 0 would be unusual for this defect, and isn't counted.", "At each structure's end our DFT code searched for a lower electronic state, with the net spin free. The atoms were held in that search, so it can miss a state that is lower only once they have moved. For the states that count it found none more than 0.03 eV lower.", "With r²SCAN, VASP also relaxed the states that are stable or nearly so in a larger supercell, of 117 atoms whose images lie 12.8 Å apart, and corrected them likewise. That changed their energies by −0.08 eV at +1, −0.08 eV at 0 and +0.16 eV at −1. HSE06 wasn't run in that cell, and its energies at those charges are given the same changes. Any other charge takes the change of the nearest one that was repeated without a trapped carrier. Where its own electron is spread and not trapped, that state takes the change of the one without it.", "As the Fermi level rises through the gap, the defect's charge seems to go from +1 to 0, then −1. (+1/0) lies 9.01 eV above the valence-band top and 0.43 eV below the conduction-band bottom. (0/−1) isn't settled, and came out 9.21 eV above the valence-band top and 0.24 eV below the conduction-band bottom.", "Counting from the valence-band top, the study from r²SCAN's energies, in the same gap, has (+1/0) at 8.47 eV. That study's energy at a charge of 0 isn't plain r²SCAN's, whose self-interaction tends to spread a carrier. The trapped electron's energy is taken from its orbital, as calculated in the same structure without that carrier. Not all of that study's levels are settled.", "At a charge of +1, it has 8 F at 2.30 Å. At a charge of 0, with one unpaired electron and 70% of the atoms' spin on six Ca, it has 8 F at 2.29 Å. At a charge of −1, it has 8 F at 2.22 to 2.38 Å, and one F atom has moved 2.2 Å off its site.", "The defect's own relaxation in HSE06 gained 0.02 eV at +1, 0.02 eV at 0 and 0.02 eV at −1. With self-interaction taken out, the study in r²SCAN traps an electron 0.97 eV from the conduction-band bottom, at a charge of 0. Methods can differ by half an eV or more on such a carrier, even on one structure.", "At a charge of 0 the defect can capture a hole from the valence-band top, which frees 9.01 eV. The atoms then move, by 2.5 amu^½ Å in mass-weighted distance, and give 1.59 eV to phonons, so the emission peaks at 7.42 eV. Of that relaxation, 0.41 eV is the correction for the cell's size, mostly for the ions' polarisation beyond it. The motion and its forces are only those within the cell. By the forces that set off that motion, the phonons' mean energy is 46 meV, and so the Huang–Rhys factor is 34. That makes the band 0.64 eV wide at half its height in the cold, and 0.76 eV at 300 K. The two states' parabolas cross 8.6 eV up, which is the classical barrier to capture without light. Any error in HSE06's gap passes into these energies. Stiff modes rule the phonons' mean energy, so the Huang–Rhys factor is a lower bound. This hybrid's light, as it's calculated here, wasn't checked against measurement.", "At a charge of −1 the defect has more electrons than its kind usually holds. The extra electrons may be trapped on the host's atoms beside it, and no run shows whether they would be lower if trapped far away.", "No starting structure put a second electron into the first one's distortion, so a state with two may lie lower than any here, which would deepen its level or add one.", "HSE06 often makes so wide a gap too narrow, by a few tenths of an eV or, in the widest, by over 2 eV, so levels may lie further from one edge or both than is given, and one just inside the true gap may be missed."], "on DD-RSH-CAM": ["Our DFT code then relaxed the perfect cell and four of the defect's structures in DD-RSH-CAM, on the same lattice. The perfect cell's atoms hardly moved. The valence-band top is the perfect cell's highest level, moved by DD-RSH-CAM's step from its k-point to the true top, and the gap of 13.3 eV is DD-RSH-CAM's by our DFT code. DD-RSH-CAM's share of exact exchange falls from 100% at short range to 46% at long range, which is the inverse of the crystal's electronic permittivity, and is half way between at 0.3 Å.", "A charge more negative than 0 would be unusual for this defect, and isn't counted.", "At each structure's end our DFT code searched for a lower electronic state, with the net spin free. The atoms were held in that search, so it can miss a state that is lower only once they have moved. For the states that count it found none more than 0.03 eV lower.", "With r²SCAN, VASP also relaxed the states that are stable or nearly so in a larger supercell, of 117 atoms whose images lie 12.8 Å apart, and corrected them likewise. That changed their energies by −0.08 eV at +1, −0.08 eV at 0 and +0.16 eV at −1. DD-RSH-CAM wasn't run in that cell, and its energies at those charges are given the same changes. Any other charge takes the change of the nearest one that was repeated without a trapped carrier. Where its own electron is spread and not trapped, that state takes the change of the one without it.", "As the Fermi level rises through the gap, the defect's charge seems to go from +1 to 0, then −1. (+1/0) lies 11.99 eV above the valence-band top and 1.35 eV below the conduction-band bottom. (0/−1) isn't settled, and came out 12.06 eV above the valence-band top and 1.29 eV below the conduction-band bottom.", "Counting from the valence-band top, the study from r²SCAN's energies, in HSE06's gap of 9.4 eV, has (+1/0) at 8.47 eV. That puts (+1/0) 0.97 eV below HSE06's conduction-band bottom. That study's energy at a charge of 0 isn't plain r²SCAN's, whose self-interaction tends to spread a carrier. The trapped electron's energy is taken from its orbital, as calculated in the same structure without that carrier. Not all of that study's levels are settled.", "At a charge of +1, it has 8 F at 2.28 Å. At a charge of 0, with one unpaired electron and 70% of the atoms' spin on six Ca, it has 8 F at 2.28 Å. At a charge of −1, it has 8 F at 2.20 to 2.37 Å, and one F atom has moved 2.3 Å off its site.", "The defect's own relaxation in DD-RSH-CAM gained 0.03 eV at +1, 0.04 eV at 0 and 0.06 eV at −1. With self-interaction taken out, the study in r²SCAN traps an electron 0.97 eV from the conduction-band bottom, at a charge of 0. Methods can differ by half an eV or more on such a carrier, even on one structure.", "At a charge of 0 the defect can capture a hole from the valence-band top, which frees 11.99 eV. The atoms then move, by 2.5 amu^½ Å in mass-weighted distance, and give 1.72 eV to phonons, so the emission peaks at 10.28 eV. Of that relaxation, 0.40 eV is the correction for the cell's size, mostly for the ions' polarisation beyond it. The motion and its forces are only those within the cell. By the forces that set off that motion, the phonons' mean energy is 48 meV, and so the Huang–Rhys factor is 36. That makes the band 0.67 eV wide at half its height in the cold, and 0.79 eV at 300 K. The two states' parabolas cross 15.4 eV up, which is the classical barrier to capture without light. Any error in DD-RSH-CAM's gap passes into these energies. Stiff modes rule the phonons' mean energy, so the Huang–Rhys factor is a lower bound. This hybrid's light, as it's calculated here, wasn't checked against measurement.", "At a charge of −1 the defect has more electrons than its kind usually holds. The extra electrons may be trapped on the host's atoms beside it, and no run shows whether they would be lower if trapped far away.", "No starting structure put a second electron into the first one's distortion, so a state with two may lie lower than any here, which would deepen its level or add one.", "In our tests on seven alkali halides, DD-RSH-CAM's gap was within 0.45 eV of the measured one in five, and 0.8 and 1.3 eV too wide in the two fluorides. So this gap may be too wide, and levels may lie nearer one edge or both than is given."]}, "run_times": ["HSE06 single point, with a search for lower states, in our DFT code, 2 runs (60 to 61 atoms): 100 to 194 s each on 8 vCPUs (AMD EPYC, Intel Xeon).", "HSE06 relaxation, with a search for lower states, in our DFT code, 5 runs (60 to 61 atoms): 82 to 1,595 s each on 8 vCPUs (AMD EPYC, Intel Xeon).", "HSE06 band edges of the host in our DFT code (3 atoms): 7 s on 16 vCPUs (AMD EPYC).", "DD-RSH-CAM single point, with a search for lower states, in our DFT code, 2 runs (60 to 61 atoms): 270 to 425 s each on 8 vCPUs (AMD EPYC, Intel Xeon).", "DD-RSH-CAM relaxation, with a search for lower states, in our DFT code, 5 runs (60 to 61 atoms): 139 to 2,507 s each on 8 vCPUs (AMD EPYC, Intel Xeon).", "DD-RSH-CAM band edges of the host in our DFT code (3 atoms): 8 s on 16 vCPUs (AMD EPYC).", "HSE06 single point of a reference in our DFT code (1 atoms): 18 s on 8 vCPUs (AMD EPYC).", "r²SCAN single point, with a search for lower states, in our DFT code, 3 runs (60 to 61 atoms): 30 to 125 s each on 8 vCPUs (AMD EPYC, Intel Xeon).", "r²SCAN single point of a reference in our DFT code (1 atoms): 3 s on 8 vCPUs (AMD EPYC)."]}